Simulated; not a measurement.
{"formula": "BiIn3Te6", "space_group": "P2_1/m", "property": "point defect", "of": {"defect": "Pb on Bi's site"}, "method": {"name": "HSE06 supercell at one k-point, with the atoms held where r²SCAN+rVV10 left them after a search in PBEsol, and corrected for its size", "program": "VASP 6.6.1, with our DFT code for the band gap and the permittivities, and pydefect 0.10.1 for the correction", "known_error": "Only two deep acceptors' levels were checked, which were 0.06 and 0.13 eV deeper than measured; those tests had no host whose gap r²SCAN closes."}, "notes": ["Charges from +1 to −1 were calculated, in a supercell of 60 atoms whose images lie 12.5 Å apart. There, at one mean-value k-point, away from Γ, VASP relaxed eight defect structures with PBEsol, and then, with r²SCAN+rVV10, the best at each charge that the defect held. A relaxation stops, often at its first step in the second functional, once it is predicted to gain under 4 meV more in the first or 8 meV in the second, and that gain is counted. One that runs out of steps may have up to 50 meV left. The size correction (after Kumagai and Oba) uses a static permittivity of 19 to 107 by axis, from our DFT code's perturbation theory with r²SCAN. That functional gives this crystal a direct gap of only 0.51 eV, so the permittivity is a rough one, from a coarse k-mesh that avoids the points of high symmetry.", "Only the nearest neighbours are listed, so longer bonds may be left out.", "The remaining notes are on the crystal's structure and ground state.", "Without spin–orbit coupling, the gap in r²SCAN+rVV10 of a compound of Pb, Bi or Po can be far wider than the real one, as it is in PbTe and Bi₂Te₃."], "caution": "Some of these results are doubtful; see the notes after them.", "values": {"host_band_gap_eV": 0.24, "stable_charges": [0, -1], "transition_levels": [{"charges": "0/-1", "above_valence_band_eV": null, "below_conduction_band_eV": null}]}, "structure": {"cell": {"a": 12.458, "b": 4.265, "c": 13.889, "beta": 116.92}, "sites": [["Bi", "2e", 0.2268, 0.25, 0.2398], ["In", "2e", 0.2086, 0.25, 0.9373], ["In", "2e", 0.4576, 0.25, 0.6641], ["In", "2e", 0.8454, 0.25, 0.3108], ["Te", "2e", 0.0066, 0.25, 0.7225], ["Te", "2e", 0.2067, 0.25, 0.5665], ["Te", "2e", 0.4352, 0.25, 0.1875], ["Te", "2e", 0.6366, 0.25, 0.5903], ["Te", "2e", 0.6503, 0.25, 0.1016], ["Te", "2e", 0.8723, 0.25, 0.961]], "relaxed_in": "r²SCAN+rVV10", "starting_structure": "a calculated one from the Alexandria database"}, "ground_state": {"method": "r²SCAN+rVV10", "program": "our DFT code", "energy_above_hull_meV_per_atom": 69, "magnetic_order": "none"}, "notes_on_the_results": {"notes": ["VASP then ran HSE06 on three of the defect's structures and on the perfect cell, with the atoms held. Those are the states that were stable in r²SCAN or might become so, and the hybrid hasn't tested any other charge. The valence-band top is the perfect cell's highest level, moved by r²SCAN's step from its k-point to the true top, and the gap of 0.2 eV is HSE06's by our DFT code. Spin–orbit coupling is left out, and may narrow that gap by up to about 1 eV.", "A carrier is widely spread in the hybrid. In so small a cell its exchange with itself and the size correction then make its level too deep, so that isn't settled. In our tests such acceptors came out 0.15 to 0.35 eV deeper than measured.", "A charge of +1 isn't counted, since its last carriers are probably the band's own, which only so small a cell holds near the defect.", "As the Fermi level rises through the gap, the defect's charge seems to go from +1 to 0, then −1. (+1/0) isn't settled, and came out 0.10 eV above the valence-band top and 0.14 eV below the conduction-band bottom. (0/−1) isn't settled, and came out 0.14 eV above the valence-band top and 0.10 eV below the conduction-band bottom.", "Counting from the valence-band top, the study from r²SCAN+rVV10's energies, in the same gap, has (0/−1) not settled.", "At a charge of −1, it has 7 Te at 3.10 to 3.66 Å, where Bi had 7 Te at 3.00 to 3.83 Å. At a charge of 0, with one unpaired electron and 77% of the atoms' spin on six Te, it has 7 Te at 3.12 to 3.66 Å, where Bi had 7 Te at 3.00 to 3.83 Å. At a charge of +1, it has 7 Te at 3.12 to 3.66 Å, where Bi had 7 Te at 3.00 to 3.83 Å.", "At a charge of +1 a carrier has a wide orbital, which in so small a cell gains up to 0.07 eV too much by exchange with itself, so it may be bound that much less.", "Spin–orbit coupling is left out, and could move a level in the 6p shell of Pb by half an eV or more, though hardly one in its 6s shell. Not every starting structure settled in the search for a distortion that traps a hole at a charge of −1, so a lower state at a charge of 0 may have been missed.", "The remaining notes are on the crystal's structure and ground state.", "Spin–orbit coupling takes the ground state's density of states at the Fermi level from 0.00 to 0.02 per eV per atom."]}, "run_times": {"this_property": ["Our DFT code, r²SCAN single point (20 atoms, 18 k-points): 22 s on 4 vCPUs (AMD EPYC).", "Our DFT code, r²SCAN single point (20 atoms, 70 k-points): 16 s on 16 vCPUs (AMD EPYC).", "Our DFT code, r²SCAN single point with band energies, 4 runs (20 atoms, 40 k-points): from 16 s (bands at 15 k-points) to 37 s (bands at 83 k-points) on 16 vCPUs (AMD EPYC), summing to 91 s.", "Our DFT code, HSE06 single point with band energies, 5 runs (20 atoms, 18 k-points): from 5.8 min (bands at 10 k-points) to 11 min (bands at 6 k-points) on 32 vCPUs, summing to 41 min.", "Our DFT code, r²SCAN single point with band energies (20 atoms, 48 k-points, bands at 4 k-points): 16 s on 16 vCPUs (AMD EPYC).", "Our DFT code, r²SCAN DFPT permittivity and Born charges with their ground state (20 atoms, 15 k-points): 6.9 min on 16 vCPUs (AMD EPYC).", "Our DFT code, r²SCAN DFPT Γ-point phonons with their ground state (20 atoms, 15 k-points): 40 min on 16 vCPUs (AMD EPYC).", "pydefect, finite-size charge corrections, 10 runs: 2 to 3 s each on 4 vCPUs, summing to 23 s.", "Its runs, timed or not, include those on the perfect crystal, and the semilocal search for the defect's structures."]}}